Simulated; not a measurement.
{"formula": "NiCuAu", "space_group": "C2/m", "property": "band gap", "method": {"name": "HSE06, without phonons or spin–orbit coupling", "program": "dft", "known_error": "In our tests HSE06 closed several narrow gaps, of up to 0.3 eV, and an optical one of 0.75 eV. A zero can also be false where the real crystal has a lower symmetry."}, "notes": ["The remaining notes are on the crystal's structure and ground state.", "r²SCAN can give a metal moments that are too large, or that the real one lacks, and can choose the wrong order."], "values": {"band_gap_eV": 0.0, "sizes_of_the_largest_moments_within_atomic_spheres_μB": {"Ni": 0.96}}, "structure": {"cell": {"a": 8.67, "b": 3.482, "c": 5.513, "beta": 108.14}, "sites": [["Ni", "4i", 0.1771, 0, 0.081], ["Cu", "4i", 0.1778, 0, 0.5915], ["Au", "4i", 0.5006, 0, 0.2493]], "relaxed_in": "r²SCAN", "starting_structure": "a calculated one from the Alexandria database"}, "ground_state": {"method": "r²SCAN", "program": "dft", "energy_above_hull_meV_per_atom": 89, "band_gap_eV": 0.0, "band_gap_with_spin_orbit_eV": 0.0, "magnetic_order": "antiferromagnetic"}, "run_times": {"this_property": ["HSE06 single point with band energies (12 atoms, 108 k-points, bands at 11 k-points, spin-polarised): 1.7 min on 16 vCPUs (Intel Xeon).", "HSE06 single point (12 atoms, 108 k-points, spin-polarised): 1.7 min on 16 vCPUs (Intel Xeon).", "Together these used 54 vCPU-minutes."]}}